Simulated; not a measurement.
{"series": "Atoms on a site of W, beside an adatom of H, in monolayer WSe₂", "what_changes": "what is put in", "about": "These values are gathered from the members' own records, and the series may have further members that aren't given here. A pair of members is compared in the methods that have both. The methods disagree on it if two put it in opposite orders, each by more than any stated margin, and it's otherwise too close to tell if one is within that margin. Signs are counted likewise. A percentage is null where the mean size is within the margin. Agreement between methods doesn't show that they're right.", "quantities": [{"quantity": "the neutral defect's formation energy, with every element from its own phase, in eV", "methods_and_checks": ["Plane-wave DFT, of single defects or pairs in free-standing monolayers, in cells of 72 to 252 sites at Γ, with no spin–orbit coupling. Each charge's lowest shape and spin was searched for, and charged cells are corrected to a lone defect. HSE06, r²SCAN+rVV10 and rev-vdW-DF2 are relaxed on their own lattices. The screened hybrid, whose exact exchange follows the sheet's screening, is a single point on HSE06's structure. X_Y is X on a site of Y, v a vacancy, ad an adatom and i an interstitial. The levels missed their lab check, by about 15% of the gap against 12 that were measured on substrates, and ordered those no better than chance. HSE06's type of doping was right in 24 of 26 cases. No formation energy was checked against a measurement."], "members": [{"member": "v_W–H_ad", "HSE06": 5.77, "r²SCAN+rVV10": 5.23, "rev-vdW-DF2": 5.02}, {"member": "Al_W–H_ad", "note": "At the charge 0 the same atoms were 0.3 eV lower as another defect, in r²SCAN+rVV10, which isn't counted.", "HSE06": 2.67, "r²SCAN+rVV10": 2.45, "rev-vdW-DF2": 2.58}, {"member": "Si_W–H_ad", "HSE06": 3.56, "r²SCAN+rVV10": 3.3, "rev-vdW-DF2": 3.28}, {"member": "Sc_W–H_ad", "note": "At the charge 0 the same atoms were 1.0 eV lower as another defect, in HSE06, which isn't counted.", "HSE06": 0.23, "r²SCAN+rVV10": -0.09, "rev-vdW-DF2": 0.11}, {"member": "Ti_W–H_ad", "note": "At the charge 0 the same atoms were 0.9 eV lower as another defect, in HSE06, which isn't counted.", "HSE06": -0.15, "r²SCAN+rVV10": -0.34, "rev-vdW-DF2": -0.17}, {"member": "V_W–H_ad", "note": "Its reservoir is a metal that HSE06 suits poorly. At the charge 0 the same atoms were 0.8 eV lower as another defect, in HSE06, which isn't counted.", "HSE06": 0.36, "r²SCAN+rVV10": 0.29, "rev-vdW-DF2": 0.39}, {"member": "Cr_W–H_ad", "note": "Its reservoir is a metal that HSE06 suits poorly. At the charge 0 the same atoms were 0.6 eV lower as another defect, in HSE06, which isn't counted.", "HSE06": 1.96, "r²SCAN+rVV10": 1.57, "rev-vdW-DF2": 1.66}, {"member": "Mn_W–H_ad", "note": "Its reservoir is a metal that HSE06 suits poorly. At the charge 0 the same atoms were 0.4 eV lower as another defect, in HSE06, which isn't counted.", "HSE06": 2.39, "r²SCAN+rVV10": 1.89, "rev-vdW-DF2": 2.24}, {"member": "Fe_W–H_ad", "note": "Its reservoir is a metal that HSE06 suits poorly. At the charge 0, r²SCAN+rVV10 has another shape or spin than HSE06, and rev-vdW-DF2 starts from that. At the charge 0 the same atoms were 0.6 eV lower as another defect, in HSE06, which isn't counted.", "HSE06": 3.25, "r²SCAN+rVV10": 3.02, "rev-vdW-DF2": 2.65}, {"member": "Co_W–H_ad", "note": "Its reservoir is a metal that HSE06 suits poorly.", "HSE06": 3.38, "r²SCAN+rVV10": 3.03, "rev-vdW-DF2": 2.91}, {"member": "Ni_W–H_ad", "note": "Its reservoir is a metal that HSE06 suits poorly.", "HSE06": 3.46, "r²SCAN+rVV10": 3.22, "rev-vdW-DF2": 3.18}, {"member": "Cu_W–H_ad", "HSE06": 4.68, "r²SCAN+rVV10": 4.35, "rev-vdW-DF2": 4.47}, {"member": "Zn_W–H_ad", "note": "At the charge 0 the same atoms were 0.1 eV lower as another defect, in HSE06, which isn't counted.", "HSE06": 4.25, "r²SCAN+rVV10": 3.92, "rev-vdW-DF2": 4.07}, {"member": "Zr_W–H_ad", "note": "At the charge 0 the same atoms were 0.9 eV lower as another defect, in HSE06, which isn't counted.", "HSE06": -0.56, "r²SCAN+rVV10": -0.72, "rev-vdW-DF2": -0.5}, {"member": "Nb_W–H_ad", "note": "At the charge 0 the same atoms were 0.9 eV lower as another defect, in HSE06, which isn't counted.", "HSE06": -0.42, "r²SCAN+rVV10": -0.41, "rev-vdW-DF2": -0.22}, {"member": "Mo_W–H_ad", "note": "At the charge 0 the same atoms were 0.6 eV lower as another defect, in HSE06, which isn't counted.", "HSE06": 1.43, "r²SCAN+rVV10": 1.36, "rev-vdW-DF2": 1.44}, {"member": "Ru_W–H_ad", "note": "Its reservoir is a metal that HSE06 suits poorly. At the charge 0 the same atoms were 0.1 eV lower as another defect, in HSE06, which isn't counted.", "HSE06": 2.48, "r²SCAN+rVV10": 2.63, "rev-vdW-DF2": 2.64}, {"member": "Pd_W–H_ad", "note": "Its reservoir is a metal that HSE06 suits poorly.", "HSE06": 3.58, "r²SCAN+rVV10": 3.5, "rev-vdW-DF2": 3.43}, {"member": "Sn_W–H_ad", "note": "At the charge 0 the same atoms were 0.4 eV lower as another defect, in HSE06, which isn't counted.", "HSE06": 4.85, "r²SCAN+rVV10": 4.47, "rev-vdW-DF2": 4.46}, {"member": "Sb_W–H_ad", "note": "At the charge 0 the same atoms were 0.3 eV lower as another defect, in HSE06, which isn't counted.", "HSE06": 5.19, "r²SCAN+rVV10": 4.87, "rev-vdW-DF2": 4.76}, {"member": "Hf_W–H_ad", "note": "At the charge 0 the same atoms were 0.9 eV lower as another defect, in HSE06, which isn't counted.", "HSE06": -0.31, "r²SCAN+rVV10": -0.5, "rev-vdW-DF2": -0.27}, {"member": "Ta_W–H_ad", "note": "At the charge 0 the same atoms were 0.9 eV lower as another defect, in HSE06, which isn't counted.", "HSE06": -0.18, "r²SCAN+rVV10": -0.15, "rev-vdW-DF2": 0.01}, {"member": "Re_W–H_ad", "note": "Its reservoir is a metal that HSE06 suits poorly. At the charge 0 the same atoms were 0.4 eV lower as another defect, in HSE06, which isn't counted.", "HSE06": 2.51, "r²SCAN+rVV10": 2.56, "rev-vdW-DF2": 2.48}, {"member": "Pt_W–H_ad", "note": "Its reservoir is a metal that HSE06 suits poorly.", "HSE06": 3.4, "r²SCAN+rVV10": 3.4, "rev-vdW-DF2": 3.37}], "agreement": {"margin": 0.1, "all methods": {"on_each_member's_sign": {"agree": 22, "disagree": 0, "too_close_to_tell": 2}, "on_each_pair's_order": {"agree": 256, "disagree": 2, "too_close_to_tell": 18}}, "r²SCAN+rVV10 against HSE06": {"on_each_member's_sign": {"agree": 23, "disagree": 0, "too_close_to_tell": 1}, "on_each_pair's_order": {"agree": 260, "disagree": 2, "too_close_to_tell": 14}, "mean_difference": -0.205, "mean_absolute_difference_as_percent_of_the_mean_size": 8.9, "mean_absolute_difference_in_changes_between_members_as_percent_of_their_mean_size": 9.2}, "rev-vdW-DF2 against HSE06": {"on_each_member's_sign": {"agree": 23, "disagree": 0, "too_close_to_tell": 1}, "on_each_pair's_order": {"agree": 257, "disagree": 0, "too_close_to_tell": 19}, "mean_difference": -0.158, "mean_absolute_difference_as_percent_of_the_mean_size": 8.5, "mean_absolute_difference_in_changes_between_members_as_percent_of_their_mean_size": 12.4}}}, {"quantity": "the (+1/0) level, in eV above the middle of each method's own gap", "methods_and_checks": ["Plane-wave DFT, of single defects or pairs in free-standing monolayers, in cells of 72 to 252 sites at Γ, with no spin–orbit coupling. Each charge's lowest shape and spin was searched for, and charged cells are corrected to a lone defect. HSE06, r²SCAN+rVV10 and rev-vdW-DF2 are relaxed on their own lattices. The screened hybrid, whose exact exchange follows the sheet's screening, is a single point on HSE06's structure. X_Y is X on a site of Y, v a vacancy, ad an adatom and i an interstitial. The levels missed their lab check, by about 15% of the gap against 12 that were measured on substrates, and ordered those no better than chance. HSE06's type of doping was right in 24 of 26 cases. No formation energy was checked against a measurement."], "members": [{"member": "v_W–H_ad", "note": "HSE06's gap is 2.08 eV.", "HSE06": -0.82, "screened hybrid": -0.79, "r²SCAN+rVV10": -0.76, "rev-vdW-DF2": -0.73}, {"member": "Al_W–H_ad", "note": "HSE06's gap is 2.08 eV. At the charge +1 the same atoms were 0.3 eV lower as another defect, in r²SCAN+rVV10's rough search, which isn't counted. At the charge 0 the same atoms were 0.3 eV lower as another defect, in r²SCAN+rVV10, which isn't counted.", "HSE06": -0.98, "screened hybrid": -0.97, "r²SCAN+rVV10": -0.94, "rev-vdW-DF2": -0.95}, {"member": "Si_W–H_ad", "note": "HSE06's gap is 2.08 eV.", "HSE06": -0.81, "screened hybrid": -0.78, "r²SCAN+rVV10": -0.79, "rev-vdW-DF2": -0.8}, {"member": "Sc_W–H_ad", "note": "HSE06's gap is 2.08 eV. At the charge +1, r²SCAN+rVV10 has another shape or spin than HSE06, and rev-vdW-DF2 starts from that. At the charge +1 the same atoms were 1.0 eV lower as another defect, in r²SCAN+rVV10's rough search, which isn't counted. At the charge 0 the same atoms were 1.0 eV lower as another defect, in HSE06, which isn't counted.", "HSE06": -1.07, "screened hybrid": -1.04, "r²SCAN+rVV10": -1.0, "rev-vdW-DF2": -0.97}, {"member": "Ti_W–H_ad", "note": "HSE06's gap is 2.08 eV. The defect overlaps its images, so this value depends on the cell's size. In r²SCAN+rVV10 it moves by -0.18 eV from Γ to the zone's boundary. At the charge +1 the same atoms were 1.0 eV lower as another defect, in r²SCAN+rVV10's rough search, which isn't counted. At the charge 0 the same atoms were 0.9 eV lower as another defect, in HSE06, which isn't counted.", "HSE06": -1.21, "screened hybrid": -1.16, "r²SCAN+rVV10": -1.06, "rev-vdW-DF2": -1.01}, {"member": "V_W–H_ad", "note": "HSE06's gap is 2.08 eV. At the charge +1 the carrier is lower when spread over the cell in HSE06, where a higher state that holds it is counted. At the charge +1 the same atoms were 0.9 eV lower as another defect, in r²SCAN+rVV10's rough search, which isn't counted. At the charge 0 the same atoms were 0.8 eV lower as another defect, in HSE06, which isn't counted.", "HSE06": -1.3, "screened hybrid": -1.3}, {"member": "Cr_W–H_ad", "note": "HSE06's gap is 2.08 eV. At the charge +1 the same atoms were 0.8 eV lower as another defect, in r²SCAN+rVV10's rough search, which isn't counted. At the charge 0 the same atoms were 0.6 eV lower as another defect, in HSE06, which isn't counted.", "HSE06": -1.15, "screened hybrid": -1.08, "r²SCAN+rVV10": -0.99, "rev-vdW-DF2": -0.72}, {"member": "Mn_W–H_ad", "note": "HSE06's gap is 2.08 eV. At the charge +1 the same atoms were 0.4 eV lower as another defect, in r²SCAN+rVV10's rough search, which isn't counted. At the charge 0 the same atoms were 0.4 eV lower as another defect, in HSE06, which isn't counted.", "HSE06": -0.59, "screened hybrid": -0.57, "r²SCAN+rVV10": -0.56, "rev-vdW-DF2": -0.49}, {"member": "Fe_W–H_ad", "note": "HSE06's gap is 2.08 eV. At the charge 0, r²SCAN+rVV10 has another shape or spin than HSE06, and rev-vdW-DF2 starts from that. At the charge +1 the same atoms were 0.4 eV lower as another defect, in r²SCAN+rVV10's rough search, which isn't counted. At the charge 0 the same atoms were 0.6 eV lower as another defect, in HSE06, which isn't counted.", "HSE06": -0.64, "screened hybrid": -0.52, "r²SCAN+rVV10": -0.6, "rev-vdW-DF2": -0.48}, {"member": "Co_W–H_ad", "note": "HSE06's gap is 2.08 eV.", "HSE06": -0.72, "screened hybrid": -0.74, "r²SCAN+rVV10": -0.67, "rev-vdW-DF2": -0.61}, {"member": "Ni_W–H_ad", "note": "HSE06's gap is 2.08 eV.", "HSE06": -0.62, "screened hybrid": -0.6, "r²SCAN+rVV10": -0.59, "rev-vdW-DF2": -0.68}, {"member": "Cu_W–H_ad", "note": "HSE06's gap is 2.08 eV.", "HSE06": -0.77, "screened hybrid": -0.73, "r²SCAN+rVV10": -0.7, "rev-vdW-DF2": -0.64}, {"member": "Zn_W–H_ad", "note": "HSE06's gap is 2.08 eV. At the charge 0 the same atoms were 0.1 eV lower as another defect, in HSE06, which isn't counted.", "HSE06": -0.98, "screened hybrid": -0.95, "r²SCAN+rVV10": -0.9, "rev-vdW-DF2": -0.79}, {"member": "Zr_W–H_ad", "note": "HSE06's gap is 2.08 eV. The defect overlaps its images, so this value depends on the cell's size. In r²SCAN+rVV10 it moves by -0.21 eV from Γ to the zone's boundary. At the charge +1 the same atoms were 1.0 eV lower as another defect, in r²SCAN+rVV10's rough search, which isn't counted. At the charge 0 the same atoms were 0.9 eV lower as another defect, in HSE06, which isn't counted.", "HSE06": -1.25, "screened hybrid": -1.21, "r²SCAN+rVV10": -1.1, "rev-vdW-DF2": -1.04}, {"member": "Nb_W–H_ad", "note": "No such level was found in or near the gap."}, {"member": "Mo_W–H_ad", "note": "HSE06's gap is 2.08 eV. At the charge +1 the same atoms were 0.9 eV lower as another defect, in r²SCAN+rVV10's rough search, which isn't counted. At the charge 0 the same atoms were 0.6 eV lower as another defect, in HSE06, which isn't counted.", "HSE06": -0.28, "screened hybrid": -0.28, "r²SCAN+rVV10": -0.26, "rev-vdW-DF2": -0.23}, {"member": "Ru_W–H_ad", "note": "HSE06's gap is 2.08 eV. At the charge +1 the same atoms were 0.4 eV lower as another defect, in r²SCAN+rVV10's rough search, which isn't counted. At the charge 0 the same atoms were 0.1 eV lower as another defect, in HSE06, which isn't counted.", "HSE06": -0.28, "screened hybrid": -0.24, "r²SCAN+rVV10": -0.23, "rev-vdW-DF2": -0.2}, {"member": "Pd_W–H_ad", "note": "HSE06's gap is 2.08 eV.", "HSE06": -0.54, "screened hybrid": -0.52, "r²SCAN+rVV10": -0.52, "rev-vdW-DF2": -0.6}, {"member": "Sn_W–H_ad", "note": "HSE06's gap is 2.08 eV. At the charge +1 the same atoms were 0.4 eV lower as another defect, in r²SCAN+rVV10's rough search, which isn't counted. At the charge 0 the same atoms were 0.4 eV lower as another defect, in HSE06, which isn't counted.", "HSE06": -0.75, "screened hybrid": -0.72, "r²SCAN+rVV10": -0.72, "rev-vdW-DF2": -0.79}, {"member": "Sb_W–H_ad", "note": "HSE06's gap is 2.08 eV. At the charge +1 the same atoms were 0.3 eV lower as another defect, in r²SCAN+rVV10's rough search, which isn't counted. At the charge 0 the same atoms were 0.3 eV lower as another defect, in HSE06, which isn't counted.", "HSE06": -0.83, "screened hybrid": -0.79, "r²SCAN+rVV10": -0.76, "rev-vdW-DF2": -0.79}, {"member": "Hf_W–H_ad", "note": "HSE06's gap is 2.08 eV. The defect overlaps its images, so this value depends on the cell's size. In r²SCAN+rVV10 it moves by -0.20 eV from Γ to the zone's boundary. At the charge +1 the same atoms were 1.0 eV lower as another defect, in r²SCAN+rVV10's rough search, which isn't counted. At the charge 0 the same atoms were 0.9 eV lower as another defect, in HSE06, which isn't counted.", "HSE06": -1.25, "screened hybrid": -1.21, "r²SCAN+rVV10": -1.1, "rev-vdW-DF2": -1.04}, {"member": "Ta_W–H_ad", "note": "No such level was found in or near the gap."}, {"member": "Re_W–H_ad", "note": "HSE06's gap is 2.08 eV. At the charge +1 the same atoms were 0.7 eV lower as another defect, in r²SCAN+rVV10's rough search, which isn't counted. At the charge 0 the same atoms were 0.4 eV lower as another defect, in HSE06, which isn't counted.", "HSE06": -0.65, "screened hybrid": -0.59, "r²SCAN+rVV10": -0.59, "rev-vdW-DF2": -0.7}, {"member": "Pt_W–H_ad", "note": "HSE06's gap is 2.08 eV.", "HSE06": -0.55, "screened hybrid": -0.52, "r²SCAN+rVV10": -0.53, "rev-vdW-DF2": -0.6}], "agreement": {"margin": 0.1, "all methods": {"on_each_member's_sign": {"agree": 22, "disagree": 0}, "on_each_pair's_order": {"agree": 152, "disagree": 1, "too_close_to_tell": 78}}, "screened hybrid against HSE06": {"on_each_member's_sign": {"agree": 22, "disagree": 0}, "on_each_pair's_order": {"agree": 183, "disagree": 0, "too_close_to_tell": 48}, "mean_difference": 0.0332, "mean_absolute_difference_as_percent_of_the_mean_size": 4.3, "mean_absolute_difference_in_changes_between_members_as_percent_of_their_mean_size": 8.3}, "r²SCAN+rVV10 against HSE06": {"on_each_member's_sign": {"agree": 21, "disagree": 0}, "on_each_pair's_order": {"agree": 159, "disagree": 0, "too_close_to_tell": 51}, "mean_difference": 0.0652, "mean_absolute_difference_as_percent_of_the_mean_size": 8.2, "mean_absolute_difference_in_changes_between_members_as_percent_of_their_mean_size": 15.3}, "rev-vdW-DF2 against HSE06": {"on_each_member's_sign": {"agree": 21, "disagree": 0}, "on_each_pair's_order": {"agree": 136, "disagree": 1, "too_close_to_tell": 73}, "mean_difference": 0.0895, "mean_absolute_difference_as_percent_of_the_mean_size": 14.3, "mean_absolute_difference_in_changes_between_members_as_percent_of_their_mean_size": 40.3}}}, {"quantity": "the (0/-1) level, in eV above the middle of each method's own gap", "methods_and_checks": ["Plane-wave DFT, of single defects or pairs in free-standing monolayers, in cells of 72 to 252 sites at Γ, with no spin–orbit coupling. Each charge's lowest shape and spin was searched for, and charged cells are corrected to a lone defect. HSE06, r²SCAN+rVV10 and rev-vdW-DF2 are relaxed on their own lattices. The screened hybrid, whose exact exchange follows the sheet's screening, is a single point on HSE06's structure. X_Y is X on a site of Y, v a vacancy, ad an adatom and i an interstitial. The levels missed their lab check, by about 15% of the gap against 12 that were measured on substrates, and ordered those no better than chance. HSE06's type of doping was right in 24 of 26 cases. No formation energy was checked against a measurement."], "members": [{"member": "v_W–H_ad", "note": "HSE06's gap is 2.08 eV.", "HSE06": 0.09, "screened hybrid": 0.11, "r²SCAN+rVV10": 0.12, "rev-vdW-DF2": 0.11}, {"member": "Al_W–H_ad", "note": "HSE06's gap is 2.08 eV. At the charge 0 the same atoms were 0.3 eV lower as another defect, in r²SCAN+rVV10, which isn't counted. At the charge -1 the same atoms were 0.3 eV lower as another defect, in r²SCAN+rVV10's rough search, which isn't counted.", "HSE06": 0.11, "screened hybrid": 0.14, "r²SCAN+rVV10": 0.14, "rev-vdW-DF2": 0.03}, {"member": "Si_W–H_ad", "note": "HSE06's gap is 2.08 eV.", "HSE06": -0.02, "screened hybrid": 0.02, "r²SCAN+rVV10": 0.06, "rev-vdW-DF2": 0.04}, {"member": "Sc_W–H_ad", "note": "HSE06's gap is 2.08 eV. At the charge 0 the same atoms were 1.0 eV lower as another defect, in HSE06, which isn't counted. At the charge -1 the same atoms were 0.9 eV lower as another defect, in r²SCAN+rVV10's rough search, which isn't counted.", "HSE06": -0.26, "screened hybrid": -0.24, "r²SCAN+rVV10": -0.2, "rev-vdW-DF2": -0.18}, {"member": "Ti_W–H_ad", "note": "HSE06's gap is 2.08 eV. At the charge 0 the same atoms were 0.9 eV lower as another defect, in HSE06, which isn't counted. At the charge -1 the same atoms were 0.8 eV lower as another defect, in r²SCAN+rVV10's rough search, which isn't counted.", "HSE06": -0.35, "screened hybrid": -0.33, "r²SCAN+rVV10": -0.29, "rev-vdW-DF2": -0.28}, {"member": "V_W–H_ad", "note": "HSE06's gap is 2.08 eV. At the charge 0 the same atoms were 0.8 eV lower as another defect, in HSE06, which isn't counted. At the charge -1 the same atoms were 0.6 eV lower as another defect, in r²SCAN+rVV10's rough search, which isn't counted.", "HSE06": 0.34, "screened hybrid": 0.49, "r²SCAN+rVV10": 0.58, "rev-vdW-DF2": 0.7}, {"member": "Cr_W–H_ad", "note": "HSE06's gap is 2.08 eV. At the charge 0 the same atoms were 0.6 eV lower as another defect, in HSE06, which isn't counted. At the charge -1 the same atoms were 0.5 eV lower as another defect, in r²SCAN+rVV10's rough search, which isn't counted.", "HSE06": 0.4, "screened hybrid": 0.48, "r²SCAN+rVV10": 0.52, "rev-vdW-DF2": 0.67}, {"member": "Mn_W–H_ad", "note": "HSE06's gap is 2.08 eV. At the charge 0 the same atoms were 0.4 eV lower as another defect, in HSE06, which isn't counted. At the charge -1 the same atoms were 0.3 eV lower as another defect, in r²SCAN+rVV10's rough search, which isn't counted.", "HSE06": 0.27, "screened hybrid": 0.29, "r²SCAN+rVV10": 0.3, "rev-vdW-DF2": 0.38}, {"member": "Fe_W–H_ad", "note": "HSE06's gap is 2.08 eV. At the charge 0, r²SCAN+rVV10 has another shape or spin than HSE06, and rev-vdW-DF2 starts from that. At the charge -1, r²SCAN+rVV10 has another shape or spin than HSE06, and rev-vdW-DF2 starts from that. At the charge 0 the same atoms were 0.6 eV lower as another defect, in HSE06, which isn't counted. At the charge -1 the same atoms were 0.3 eV lower as another defect, in r²SCAN+rVV10's rough search, which isn't counted.", "HSE06": 0.15, "screened hybrid": 0.2, "r²SCAN+rVV10": 0.26, "rev-vdW-DF2": 0.37}, {"member": "Co_W–H_ad", "note": "HSE06's gap is 2.08 eV.", "HSE06": 0.25, "screened hybrid": 0.3, "r²SCAN+rVV10": 0.31, "rev-vdW-DF2": 0.27}, {"member": "Ni_W–H_ad", "note": "HSE06's gap is 2.08 eV.", "HSE06": 0.18, "screened hybrid": 0.21, "r²SCAN+rVV10": 0.21, "rev-vdW-DF2": 0.18}, {"member": "Cu_W–H_ad", "note": "HSE06's gap is 2.08 eV.", "HSE06": 0.26, "screened hybrid": 0.28, "r²SCAN+rVV10": 0.26, "rev-vdW-DF2": 0.16}, {"member": "Zn_W–H_ad", "note": "HSE06's gap is 2.08 eV. At the charge 0 the same atoms were 0.1 eV lower as another defect, in HSE06, which isn't counted.", "HSE06": 0.2, "screened hybrid": 0.22, "r²SCAN+rVV10": 0.21, "rev-vdW-DF2": 0.13}, {"member": "Zr_W–H_ad", "note": "HSE06's gap is 2.08 eV. In r²SCAN+rVV10 with spin–orbit coupling a carrier spreads over the cell, unlike in HSE06. At the charge 0 the same atoms were 0.9 eV lower as another defect, in HSE06, which isn't counted. At the charge -1 the same atoms were 0.9 eV lower as another defect, in r²SCAN+rVV10's rough search, which isn't counted.", "HSE06": -0.39, "screened hybrid": -0.36, "r²SCAN+rVV10": -0.32, "rev-vdW-DF2": -0.31}, {"member": "Nb_W–H_ad", "note": "HSE06's gap is 2.08 eV. At the charge 0 the same atoms were 0.9 eV lower as another defect, in HSE06, which isn't counted. At the charge -1 the same atoms were 0.8 eV lower as another defect, in r²SCAN+rVV10's rough search, which isn't counted.", "HSE06": 0.99, "screened hybrid": 0.96, "r²SCAN+rVV10": 0.96, "rev-vdW-DF2": 0.96}, {"member": "Mo_W–H_ad", "note": "HSE06's gap is 2.08 eV. At the charge 0 the same atoms were 0.6 eV lower as another defect, in HSE06, which isn't counted. At the charge -1 the same atoms were 0.2 eV lower as another defect, in r²SCAN+rVV10's rough search, which isn't counted.", "HSE06": 0.67, "screened hybrid": 0.69, "r²SCAN+rVV10": 0.65, "rev-vdW-DF2": 0.47}, {"member": "Ru_W–H_ad", "note": "HSE06's gap is 2.08 eV. At the charge 0 the same atoms were 0.1 eV lower as another defect, in HSE06, which isn't counted.", "HSE06": 0.5, "screened hybrid": 0.56, "r²SCAN+rVV10": 0.55, "rev-vdW-DF2": 0.5}, {"member": "Pd_W–H_ad", "note": "HSE06's gap is 2.08 eV.", "HSE06": 0.31, "screened hybrid": 0.34, "r²SCAN+rVV10": 0.33, "rev-vdW-DF2": 0.29}, {"member": "Sn_W–H_ad", "note": "HSE06's gap is 2.08 eV. At the charge 0 the same atoms were 0.4 eV lower as another defect, in HSE06, which isn't counted. At the charge -1 the same atoms were 0.5 eV lower as another defect, in r²SCAN+rVV10's rough search, which isn't counted.", "HSE06": 0.02, "screened hybrid": 0.05, "r²SCAN+rVV10": 0.06, "rev-vdW-DF2": 0.05}, {"member": "Sb_W–H_ad", "note": "HSE06's gap is 2.08 eV. At the charge 0 the same atoms were 0.3 eV lower as another defect, in HSE06, which isn't counted. At the charge -1 the same atoms were 0.5 eV lower as another defect, in r²SCAN+rVV10's rough search, which isn't counted.", "HSE06": 0.38, "screened hybrid": 0.4, "r²SCAN+rVV10": 0.41, "rev-vdW-DF2": 0.31}, {"member": "Hf_W–H_ad", "note": "HSE06's gap is 2.08 eV. At the charge 0 the same atoms were 0.9 eV lower as another defect, in HSE06, which isn't counted. At the charge -1 the same atoms were 0.9 eV lower as another defect, in r²SCAN+rVV10's rough search, which isn't counted.", "HSE06": -0.37, "screened hybrid": -0.34, "r²SCAN+rVV10": -0.3, "rev-vdW-DF2": -0.3}, {"member": "Ta_W–H_ad", "note": "HSE06's gap is 2.08 eV. At the charge 0 the same atoms were 0.9 eV lower as another defect, in HSE06, which isn't counted. At the charge -1 the same atoms were 0.8 eV lower as another defect, in r²SCAN+rVV10's rough search, which isn't counted.", "HSE06": 0.97, "screened hybrid": 0.94, "r²SCAN+rVV10": 0.95, "rev-vdW-DF2": 0.95}, {"member": "Re_W–H_ad", "note": "HSE06's gap is 2.08 eV. At the charge 0 the same atoms were 0.4 eV lower as another defect, in HSE06, which isn't counted. At the charge -1 the same atoms were 0.4 eV lower as another defect, in r²SCAN+rVV10's rough search, which isn't counted.", "HSE06": 1.17, "screened hybrid": 1.17, "r²SCAN+rVV10": 1.13, "rev-vdW-DF2": 1.08}, {"member": "Pt_W–H_ad", "note": "HSE06's gap is 2.08 eV.", "HSE06": 0.28, "screened hybrid": 0.31, "r²SCAN+rVV10": 0.3, "rev-vdW-DF2": 0.27}], "agreement": {"margin": 0.1, "all methods": {"on_each_member's_sign": {"agree": 20, "disagree": 0, "too_close_to_tell": 4}, "on_each_pair's_order": {"agree": 208, "disagree": 4, "too_close_to_tell": 64}}, "screened hybrid against HSE06": {"on_each_member's_sign": {"agree": 21, "disagree": 0, "too_close_to_tell": 3}, "on_each_pair's_order": {"agree": 222, "disagree": 0, "too_close_to_tell": 54}, "mean_difference": 0.0308, "mean_absolute_difference_as_percent_of_the_mean_size": 9.6, "mean_absolute_difference_in_changes_between_members_as_percent_of_their_mean_size": 7.3}, "r²SCAN+rVV10 against HSE06": {"on_each_member's_sign": {"agree": 21, "disagree": 0, "too_close_to_tell": 3}, "on_each_pair's_order": {"agree": 216, "disagree": 0, "too_close_to_tell": 60}, "mean_difference": 0.0437, "mean_absolute_difference_as_percent_of_the_mean_size": 14.2, "mean_absolute_difference_in_changes_between_members_as_percent_of_their_mean_size": 13.4}, "rev-vdW-DF2 against HSE06": {"on_each_member's_sign": {"agree": 20, "disagree": 0, "too_close_to_tell": 4}, "on_each_pair's_order": {"agree": 209, "disagree": 4, "too_close_to_tell": 63}, "mean_difference": 0.0292, "mean_absolute_difference_as_percent_of_the_mean_size": 23.3, "mean_absolute_difference_in_changes_between_members_as_percent_of_their_mean_size": 29.3}}}]}